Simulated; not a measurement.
{"reaction": "SnH3(SiMe3) → SnH2 + SiHMe3", "what": "Reductive elimination of H–SiMe3 from trihydrido(trimethylsilyl)tin, in the gas", "ligands": {"SiMe3": "trimethylsilyl"}, "about": "Each species is calculated as one uncharged molecule in vacuum, in its lowest form found, whatever its form in a real solid, liquid or vapour. Molecules are chosen to fill series, and some have never been made.", "series": ["Reductive elimination of H–SiMe3 from MH3(SiMe3), in the gas", "Reductive elimination of H–X from SnH3X, in the gas"], "method": {"program": "The DFT code, in Gaussian basis sets, with all electrons and scalar relativity (X2C).", "structures": "Shapes, conformers and spins were searched with the learned potential OrbMol-v2. The lowest few of each spin were then relaxed in PBE0-D3(BJ), which also gave the harmonic vibrations. That used x2c-TZVPPall on C and H, and the energies' basis on other atoms.", "energies": "Single points on those structures, each with a search for lower electronic states, in x2c-TZVPPall (quadruple zeta from K on) with added diffuse functions, and with no counterpoise correction. Open shells are unrestricted, and so is a singlet where that lowers it. Each species has the spin that is lowest in ωB97M-V, which is the main method. ωB97M(2) is a double hybrid.", "CCSD(T)": "On restricted Hartree–Fock orbitals, in x2c-TZVPPall, plus MP2's change on going to x2c-QZVPPall with added diffuse functions. Hf to Hg instead have cc-pwCVTZ-PP and cc-pwCVQZ-PP, with core potentials. The valence is correlated, with any shells just under it, and the rest is frozen. It isn't extrapolated to a complete basis.", "thermal_terms": "An ideal gas at 1 bar, of rigid rotors with PBE0-D3(BJ)'s unscaled harmonic vibrations. The entropy of modes under about 100 cm⁻¹ is damped by Grimme's formula. Only one conformer counts, so entropies and free energies of floppy molecules are rough. All the methods share these terms, and the spin–orbit shift.", "charges_and_bond_orders": "Intrinsic charges and spin populations come from the DFT code's own form of intrinsic atomic orbitals, and bond orders are Wiberg–Mayer indices in similar orbitals.", "spin_orbit_coupling": "Its shift is that of self-consistent two-component PBE0, in a triple-zeta basis with spin–orbit core potentials on heavy atoms. A light degenerate radical has its first-order lowering instead, and a free F, Cl or Br atom has its hydride's shift plus that lowering (an atom's from the DFT code's built-in PBE atom)."}, "check_against_measurements": "This reaction counts as unchecked, as the check had too few cases like it. On 16 measured enthalpies of reductive elimination (of H2, CH4, SiH4 or a halogen, mostly from groups 13 and 14), ωB97M-V is off by a mean of 11 kJ/mol (3.7%), and passes the marks that were set beforehand.", "check_of_the_search": "Of 139 random reactions that were searched again, with 2.5 times the effort and other random starts, 0 of 263 species and 2 of 32 saddles came out over 4 kJ/mol lower. The largest fall in a barrier was 41 kJ/mol (13%). The reaction enthalpies moved by a mean of 0.1 kJ/mol (0.04%). That leaves out 1 whose repeat hadn't ended.", "products_less_reactants": {"enthalpy_at_298_K_kJ_per_mol": {"ωB97M-V": 95.0, "PBE0-D3(BJ)": 109.4, "r²SCAN-D4": 106.4, "ωB97M(2)": 98.5, "CCSD(T)": 92.6}, "agreement": "The 5 values agree on its sign. They span 17 kJ/mol, or 18% of ωB97M-V's.", "its_parts_kJ_per_mol": {"ωB97M-V electronic energy": 102.1, "spin–orbit shift": -1.0, "PBE0-D3(BJ) zero-point energy": -7.0, "heating to 298 K": 1.0}, "PBE0-D3(BJ)_entropy_at_298_K_J_per_mol_K": 146, "ωB97M-V_Gibbs_energy_at_1_bar_kJ_per_mol": {"298 K": 52, "500 K": 21, "700 K": -9}, "D3(BJ)_dispersion's_part_of_PBE0's_value_kJ_per_mol": 11.0}, "barrier": {"path": "One step, in the reactant's spin, in which a hydrogen moves from the centre to the ligand, which leaves. No other mechanism was searched, and one may be faster.", "search": "It's the lowest found in 16 tries with the learned potential OrbMol-v2, refined in PBE0-D3(BJ). It was followed downhill to both sides in PBE0-D3(BJ) too.", "check_against_measurements": "This reaction counts as unchecked, as the check had too few cases like it. A check on 9 measured activation energies (of β-hydride elimination from alkyls of B, Al and Ga, and of the decay of SiH4, Si2H6 and GeH4) missed its marks, as only 5 gave a saddle in PBE0. With ωB97M-V added for such saddles, 9 of the same cases give one, and ωB97M-V is off by a mean of 10 kJ/mol (6.3%), and most on Si2H6, whose saddle lies under its products. Its changes between like molecules are 83% off, and too few are clear for a verdict.", "from_the_separate_reactants_to_the_saddle_without_tunnelling": {"enthalpy_at_298_K_kJ_per_mol": {"ωB97M-V": 124.2, "PBE0-D3(BJ)": 119.5, "r²SCAN-D4": 112.6, "ωB97M(2)": 126.6, "CCSD(T)": 121.1}, "agreement": "The 5 values agree on its sign. They span 14 kJ/mol, or 11% of ωB97M-V's.", "its_parts_kJ_per_mol": {"ωB97M-V electronic energy": 129.2, "spin–orbit shift": -0.1, "PBE0-D3(BJ) zero-point energy": -3.2, "heating to 298 K": -1.8}, "PBE0-D3(BJ)_entropy_at_298_K_J_per_mol_K": -3, "ωB97M-V_Gibbs_energy_at_1_bar_kJ_per_mol": {"298 K": 125, "500 K": 126, "700 K": 126}, "D3(BJ)_dispersion's_part_of_PBE0's_value_kJ_per_mol": -1.1}, "saddle_in_PBE0-D3(BJ)": {"imaginary_wavenumber_cm⁻¹": 385, "breaking": [{"bond": "Sn–H", "length_Å": 1.868, "order": 0.67}, {"bond": "Sn–Si", "length_Å": 2.641, "order": 0.66}], "forming": [{"bond": "Si–H", "length_Å": 1.884, "order": 0.28}], "moving_hydrogen's_intrinsic_charge_e": -0.09, "centre's_intrinsic_charge_e": 0.13, "atoms_Å": "Sn 0.000 0.000 0.000; H -1.028 -1.223 0.652; H 0.491 0.486 1.736; H 1.530 -0.773 -0.196; C -1.142 2.220 2.782; Si 0.048 2.274 1.342; C 1.800 2.735 1.798; C -0.586 3.547 0.113; H -0.725 1.673 3.628; H -2.078 1.736 2.494; H -1.379 3.238 3.101; H 2.481 2.544 0.966; H 2.154 2.171 2.661; H 1.851 3.803 2.029; H -0.603 4.536 0.583; H -1.597 3.300 -0.215; H 0.056 3.590 -0.768"}}, "rates": {"method": "Transition-state theory for this one path, with no tunnelling or recrossing. It's capped where the step or its reverse would outrun the collisions of hard spheres 5 Å across. It's the forward rate alone, in the high-pressure limit, so a small molecule at a reactor's pressure can be far slower, and a surface far faster. The rates aren't checked against measurements, and an error of 10 kJ/mol changes one 8-fold at 300 °C. The methods share their entropies, whose error can be tenfold too, and isn't in the spread.", "200 °C": {"log10_of_the_rate_per_s": {"ωB97M-V": -0.9, "PBE0-D3(BJ)": -0.3, "r²SCAN-D4": 0.4, "ωB97M(2)": -1.1, "CCSD(T)": -0.5}, "spread_across_methods_in_powers_of_ten": 1.5, "in_ωB97M-V": {"set_by": "the saddle", "ΔH_kJ_per_mol": 123, "log10_of_the_prefactor_of_exp(−ΔH/RT)_per_s": 12.7}}, "300 °C": {"log10_of_the_rate_per_s": {"ωB97M-V": 1.6, "PBE0-D3(BJ)": 2.0, "r²SCAN-D4": 2.7, "ωB97M(2)": 1.4, "CCSD(T)": 1.9}, "spread_across_methods_in_powers_of_ten": 1.3, "in_ωB97M-V": {"set_by": "the saddle", "ΔH_kJ_per_mol": 122, "log10_of_the_prefactor_of_exp(−ΔH/RT)_per_s": 12.7}}, "400 °C": {"log10_of_the_rate_per_s": {"ωB97M-V": 3.3, "PBE0-D3(BJ)": 3.7, "r²SCAN-D4": 4.2, "ωB97M(2)": 3.2, "CCSD(T)": 3.6}, "spread_across_methods_in_powers_of_ten": 1.1, "in_ωB97M-V": {"set_by": "the saddle", "ΔH_kJ_per_mol": 121, "log10_of_the_prefactor_of_exp(−ΔH/RT)_per_s": 12.8}}}, "species": [{"species": "SnH3(SiMe3)", "name": "trihydrido(trimethylsilyl)tin", "formula": "C3H12SiSn", "spin": "singlet", "starts_relaxed": {"by the learned potential": 16, "by DFT, until clearly higher": 2}, "in_PBE0-D3(BJ)": {"bonds_to_the_centre": [{"ligand": "H", "count": 3, "distances_Å": {"Sn–H": 1.716}, "bond_order": 0.96, "relaxed_force_constant_N_per_m": 210, "ligand's_intrinsic_charge_e": -0.14}, {"ligand": "SiMe3", "count": 1, "distances_Å": {"Sn–Si": 2.573}, "bond_order": 0.92, "relaxed_force_constant_N_per_m": 133, "ligand's_intrinsic_charge_e": 0.06}], "angles_degrees": {"H–Sn–H": [107], "H–Sn–Si": [112]}, "centre's_charge_e": {"intrinsic": 0.35, "Bader": 0.98}, "dipole_moment_D": 1.92, "highest_filled_level_eV": -7.2, "orbital_gap_eV": 6.84, "zero_point_energy_kJ_per_mol": 343.9, "entropy_at_298_K_J_per_mol_K": 415, "strongest_harmonic_infrared_bands_[cm⁻¹,km/mol]": [[623, 54], [674, 281], [864, 249], [1271, 62], [1907, 548]], "atoms_Å": "Sn 0.000 0.000 0.000; H -1.519 -0.705 -0.371; H 0.704 -0.970 1.228; H 0.981 -0.184 -1.394; C -1.400 2.566 2.175; Si -0.221 2.461 0.720; C 1.468 3.108 1.219; C -0.890 3.467 -0.716; H -1.035 1.985 3.025; H -2.390 2.190 1.911; H -1.509 3.605 2.499; H 2.173 3.058 0.387; H 1.884 2.533 2.048; H 1.394 4.152 1.536; H -0.990 4.517 -0.426; H -1.873 3.109 -1.028; H -0.224 3.418 -1.579"}}, {"species": "SnH2", "name": "tin dihydride", "formula": "H2Sn", "spin": "singlet", "spins_tried": ["singlet", "triplet"], "starts_relaxed": {"by the learned potential": 18, "by DFT, until clearly higher": 6}, "in_PBE0-D3(BJ)": {"bonds_to_the_centre": [{"ligand": "H", "count": 2, "distances_Å": {"Sn–H": 1.774}, "bond_order": 0.97, "relaxed_force_constant_N_per_m": 176, "ligand's_intrinsic_charge_e": -0.16}], "angles_degrees": {"H–Sn–H": [91]}, "centre's_charge_e": {"intrinsic": 0.32, "Bader": 0.84}, "dipole_moment_D": 0.67, "highest_filled_level_eV": -6.62, "orbital_gap_eV": 3.63, "zero_point_energy_kJ_per_mol": 25.4, "entropy_at_298_K_J_per_mol_K": 230, "strongest_harmonic_infrared_bands_[cm⁻¹,km/mol]": [[786, 76], [1730, 846]], "atoms_Å": "Sn 0.000 0.000 0.000; H 1.169 0.105 -1.330; H 1.075 -1.102 0.882"}}, {"species": "SiHMe3", "name": "trimethylsilane", "formula": "C3H10Si", "smiles": "C[SiH](C)C", "spin": "singlet"}], "run_times": ["search over shapes, conformers and spins, with the learned potential OrbMol-v2, 3 runs (3 to 17 atoms): 14 to 60 s each on 4 vCPUs (AMD EPYC).", "PBE0-D3(BJ) relaxations and vibrations, in the DFT code (17 atoms): 146 s on 8 vCPUs (AMD EPYC).", "single points in four functionals, with PBE0's charges and bond orders, in the DFT code, 2 runs (17 atoms): 104 to 113 s each on 8 vCPUs (AMD EPYC).", "PBE0-D3(BJ) relaxations and vibrations, in the DFT code, 2 runs (3 to 14 atoms): 22 to 38 s each on 4 vCPUs (AMD EPYC).", "single points in four functionals, with PBE0's charges and bond orders, in the DFT code, 2 runs (3 to 14 atoms): 17 to 44 s each on 4 vCPUs (AMD EPYC).", "PBE0 single points without and with spin–orbit coupling, in the DFT code, 4 runs (3 to 17 atoms): 4 to 15 s each on 4 vCPUs (AMD EPYC).", "CCSD(T) in a triple-zeta basis, and MP2 in a quadruple-zeta one, in the DFT code, 3 runs (14 to 17 atoms): 29 to 125 s each on 16 vCPUs (AMD EPYC, Intel Xeon).", "CCSD(T) in a triple-zeta basis, and MP2 in a quadruple-zeta one, in the DFT code (3 atoms): 6 s on 4 vCPUs (AMD EPYC).", "search for the saddle point, with the learned potential OrbMol-v2 (17 atoms): 261 s on 4 vCPUs (AMD EPYC).", "PBE0-D3(BJ) saddle search and vibrations, in the DFT code (17 atoms): 252 s on 8 vCPUs (AMD EPYC)."]}